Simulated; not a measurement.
{"series": "Binding of L, with a charge of −2, to give Sn(II) with 2 × L, at a net charge of −2", "what_changes": "the ligand L", "about": "These values are gathered from the members' own records, and the series may have further members that aren't given here. A pair of members is compared in the methods that have both. The methods disagree on it if two put it in opposite orders, each by more than any stated margin, and it's otherwise too close to tell if one is within that margin. Signs are counted likewise. A percentage is null where the mean size is within the margin. Agreement between methods doesn't show that they're right.", "quantities": [{"quantity": "log₁₀ K of binding, with 12 outer waters", "methods_and_checks": ["Single points in def2-TZVPD and SMD water, with any CCSD(T) in a local approximation (DLPNO) and near its basis limit, on B3LYP-D4's structures and vibrations of the lowest forms that a learned potential proposed, at 25 °C. Any CCSD(T) has ωB97M-V's outer waters. All methods share their arrangements, which scatter by about 6 kJ/mol a solute, so small differences between members may be chance. Against 553 binding constants that were measured, or follow from measured constants, ωB97M-V's values with 12 outer waters were 2.5 powers of ten off on average (50% of their mean size), with a mean error of +1.8. The other methods' average misses were: PBE0-D3(BJ) 3.3, r²SCAN-D4 2.9, CCSD(T) 2.5 (on 131). Between like-charged cases that differ only in the ion or the ligand, the 2741 changes were off by 67% of their measured mean size, and 92% of the 1754 of a power of ten or more had the right sign. Within one oxidation state, the 2708 changes were off by 67% of their measured mean size, and 92% of the 1736 of a power of ten or more had the right sign. The check of ωB97M-V, whose marks were 2 powers of ten, 50% and 85%, was missed."], "members": [{"member": "catecholate, as C₆H₄O₂²⁻", "note": "[Sn(C₆H₄O₂)(H₂O)₂] + C₆H₄O₂²⁻ ⇌ [Sn(C₆H₄O₂)₂]²⁻ + 2 H₂O.", "ωB97M-V": 10.4, "PBE0-D3(BJ)": 9.0, "r²SCAN-D4": 8.4}, {"member": "malonate, as C₃H₂O₄²⁻", "note": "[Sn(C₃H₂O₄)(H₂O)₂] + C₃H₂O₄²⁻ ⇌ [Sn(C₃H₂O₄)₂]²⁻ + 2 H₂O.", "ωB97M-V": 3.5, "PBE0-D3(BJ)": 3.0, "r²SCAN-D4": 2.5, "CCSD(T)": 4.0}, {"member": "oxalate, as C₂O₄²⁻", "note": "[Sn(C₂O₄)(H₂O)₂] + C₂O₄²⁻ ⇌ [Sn(C₂O₄)₂]²⁻ + 2 H₂O.", "ωB97M-V": 8.4, "PBE0-D3(BJ)": 7.9, "r²SCAN-D4": 8.6, "CCSD(T)": 9.3}, {"member": "sulfate, as SO₄²⁻", "note": "[Sn(SO₄)(H₂O)₃] + SO₄²⁻ ⇌ [Sn(SO₄)₂(H₂O)₂]²⁻ + H₂O.", "ωB97M-V": 0.3, "PBE0-D3(BJ)": -0.4, "r²SCAN-D4": -0.4}], "agreement": {"margin": 0.5, "all methods": {"on_each_member's_sign": {"agree": 3, "disagree": 0, "too_close_to_tell": 1}, "on_each_pair's_order": {"agree": 5, "disagree": 0, "too_close_to_tell": 1}}, "PBE0-D3(BJ) against ωB97M-V": {"on_each_member's_sign": {"agree": 3, "disagree": 0, "too_close_to_tell": 1}, "on_each_pair's_order": {"agree": 6, "disagree": 0}, "mean_difference": -0.775, "mean_absolute_difference_as_percent_of_the_mean_size": 13.7, "mean_absolute_difference_in_changes_between_members_as_percent_of_their_mean_size": 8.2}, "r²SCAN-D4 against ωB97M-V": {"on_each_member's_sign": {"agree": 3, "disagree": 0, "too_close_to_tell": 1}, "on_each_pair's_order": {"agree": 5, "disagree": 0, "too_close_to_tell": 1}, "mean_difference": -0.875, "mean_absolute_difference_as_percent_of_the_mean_size": 17.3, "mean_absolute_difference_in_changes_between_members_as_percent_of_their_mean_size": 19.6}, "CCSD(T) against ωB97M-V": {"on_each_member's_sign": {"agree": 2, "disagree": 0}, "on_each_pair's_order": {"agree": 1, "disagree": 0}, "mean_difference": 0.7, "mean_absolute_difference_as_percent_of_the_mean_size": 11.8, "mean_absolute_difference_in_changes_between_members_as_percent_of_their_mean_size": 8.2}}}, {"quantity": "log₁₀ K of binding, with no outer waters", "methods_and_checks": ["Single points in def2-TZVPD and SMD water, with any CCSD(T) in a local approximation (DLPNO) and near its basis limit, on B3LYP-D4's structures and vibrations of the lowest forms that a learned potential proposed, at 25 °C. Each species' form was chosen by ωB97M-V, allowing for outer waters, and so needn't be its lowest without them, or in another method. Against 553 binding constants that were measured, or follow from measured constants, ωB97M-V's values with no outer waters were 9.3 powers of ten off on average (185% of their mean size), with a mean error of +9.3. The other methods' average misses were: PBE0-D3(BJ) 10.0, r²SCAN-D4 10.1, LC-ωPBE-D3(BJ) 10.4, CCSD(T) 9.1 (on 188). Between like-charged cases that differ only in the ion or the ligand, the 2741 changes were off by 121% of their measured mean size, and 93% of the 1754 of a power of ten or more had the right sign. Within one oxidation state, the 2708 changes were off by 120% of their measured mean size, and 93% of the 1736 of a power of ten or more had the right sign. The check of ωB97M-V, whose marks were 2 powers of ten, 50% and 85%, was missed."], "members": [{"member": "catecholate, as C₆H₄O₂²⁻", "note": "[Sn(C₆H₄O₂)(H₂O)₂] + C₆H₄O₂²⁻ ⇌ [Sn(C₆H₄O₂)₂]²⁻ + 2 H₂O.", "ωB97M-V": 20.2, "PBE0-D3(BJ)": 19.6, "r²SCAN-D4": 20.7, "LC-ωPBE-D3(BJ)": 20.5}, {"member": "malonate, as C₃H₂O₄²⁻", "note": "[Sn(C₃H₂O₄)(H₂O)₂] + C₃H₂O₄²⁻ ⇌ [Sn(C₃H₂O₄)₂]²⁻ + 2 H₂O.", "ωB97M-V": 11.5, "PBE0-D3(BJ)": 11.1, "r²SCAN-D4": 11.8, "LC-ωPBE-D3(BJ)": 11.9, "CCSD(T)": 11.9}, {"member": "oxalate, as C₂O₄²⁻", "note": "[Sn(C₂O₄)(H₂O)₂] + C₂O₄²⁻ ⇌ [Sn(C₂O₄)₂]²⁻ + 2 H₂O.", "ωB97M-V": 12.8, "PBE0-D3(BJ)": 12.2, "r²SCAN-D4": 13.0, "LC-ωPBE-D3(BJ)": 12.9, "CCSD(T)": 13.7}, {"member": "sulfate, as SO₄²⁻", "note": "[Sn(SO₄)(H₂O)₃] + SO₄²⁻ ⇌ [Sn(SO₄)₂]²⁻ + 3 H₂O.", "ωB97M-V": 9.9, "PBE0-D3(BJ)": 9.1, "r²SCAN-D4": 9.4, "LC-ωPBE-D3(BJ)": 10.1, "CCSD(T)": 12.6}], "agreement": {"margin": 0.5, "all methods": {"on_each_member's_sign": {"agree": 4, "disagree": 0}, "on_each_pair's_order": {"agree": 5, "disagree": 1}}, "PBE0-D3(BJ) against ωB97M-V": {"on_each_member's_sign": {"agree": 4, "disagree": 0}, "on_each_pair's_order": {"agree": 6, "disagree": 0}, "mean_difference": -0.6, "mean_absolute_difference_as_percent_of_the_mean_size": 4.4, "mean_absolute_difference_in_changes_between_members_as_percent_of_their_mean_size": 3.7}, "r²SCAN-D4 against ωB97M-V": {"on_each_member's_sign": {"agree": 4, "disagree": 0}, "on_each_pair's_order": {"agree": 6, "disagree": 0}, "mean_difference": 0.125, "mean_absolute_difference_as_percent_of_the_mean_size": 2.8, "mean_absolute_difference_in_changes_between_members_as_percent_of_their_mean_size": 9.6}, "LC-ωPBE-D3(BJ) against ωB97M-V": {"on_each_member's_sign": {"agree": 4, "disagree": 0}, "on_each_pair's_order": {"agree": 6, "disagree": 0}, "mean_difference": 0.25, "mean_absolute_difference_as_percent_of_the_mean_size": 1.8, "mean_absolute_difference_in_changes_between_members_as_percent_of_their_mean_size": 3.1}, "CCSD(T) against ωB97M-V": {"on_each_member's_sign": {"agree": 3, "disagree": 0}, "on_each_pair's_order": {"agree": 2, "disagree": 1}, "mean_difference": 1.33, "mean_absolute_difference_as_percent_of_the_mean_size": 11.7, "mean_absolute_difference_in_changes_between_members_as_percent_of_their_mean_size": 79.3}}}, {"quantity": "the product's shortest bond from the centre to that ligand, in Å", "methods_and_checks": ["B3LYP-D4 in C-PCM water, with no outer waters. Each species' form was chosen by ωB97M-V, allowing for outer waters, and so needn't be its lowest without them, or in another method."], "members": [{"member": "catecholate, as C₆H₄O₂²⁻", "note": "In [Sn(C₆H₄O₂)₂]²⁻.", "B3LYP-D4": 2.18}, {"member": "malonate, as C₃H₂O₄²⁻", "note": "In [Sn(C₃H₂O₄)₂]²⁻.", "B3LYP-D4": 2.2}, {"member": "oxalate, as C₂O₄²⁻", "note": "In [Sn(C₂O₄)₂]²⁻.", "B3LYP-D4": 2.219}, {"member": "sulfate, as SO₄²⁻", "note": "In [Sn(SO₄)₂]²⁻.", "B3LYP-D4": 2.242}]}]}